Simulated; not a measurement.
{"step": "Al(iPr-amd)(C2H5)* → Al(C2H5)* + iPr-amd*", "abbreviations": {"iPr-amd": "N,N'-diisopropylacetamidinate, C8H17N2"}, "face": "Ni₂Al₃(10-11)", "about": "Part of a network of reactions for the thermal atomic layer deposition of Ni2Al3 on itself. The slab was cut from the crystal at rev-vdW-DF2's lattice (a = 4.023, c = 4.895 Å), and is 8.5 Å thick, with its lowest 56% of atoms held and Al outermost. In rev-vdW-DF2 it had the lowest surface energy of 27 endings of 9 low-index faces that aren't polar, each in its smallest cell, at chemical potentials midway between those of the film's equilibria with its two neighbouring solids. In rev-vdW-DF2's tests of this slab with Cl, CO and an adatom, a finer k-mesh than the energies' moved an energy of adsorption by up to 0.01 eV (0.9%), a wider cell (where the site was the same) by 0.01 eV (0.9%), and more held layers by 0.04 eV (2.9%), where the percentages are of those energies' mean size.", "method": "Plane-wave PAW DFT in our DFT code. rev-vdW-DF2 made the structures and vibrations, from starts that learned potentials proposed, and r²SCAN+rVV10, optB88-vdW and RPBE are single points on those structures. optB88-vdW is close kin to rev-vdW-DF2, so their agreement shows little, and RPBE has no dispersion, so it binds large fragments too weakly. A star marks what is adsorbed. Each fragment is alone in its cell on a clean face, where a film that grows is crowded and rough. Energies are electronic, with no zero-point energy unless they say so. The slab is Al96Ni48, with its lowest 80 atoms held, in a cell of 1.93 nm² by 27.5 Å, with a dipole correction. Its k-mesh is 2×2 shifted for structures and 3×3 for energies, which are extrapolated from a Gaussian smearing of 0.2 eV. Each energy had a search for lower electronic states. rev-vdW-DF2's also tested for a magnet, and the other methods have spin only where it found one. Wavenumbers are with the slab held still, so by the reduced mass the stretch of a bond to one of its atoms is too low, by up to about half where that atom is much the lighter. Reactants and products are each at their lowest found, and apart, from runs that aren't among those timed here. Atoms count as bonded within 1.22 times the sum of their covalent radii plus 0.1 Å, and hollows of different stacking aren't told apart.", "search": "The learned potential PET-MAD began 32 scans, and refined the lowest, which it also tried at 24 other places. Another learned potential climbed from 32 copies of the lowest tops. DFT tried 3 of the lowest paths, and a lower one may exist. Moves between sites and conformers are taken to be faster than the step. One calculator jumped between all these structures, which is the likely cause of any warning on its trajectory's energy.", "known_errors": ["Against 15 barriers of small molecules on Ru, Rh, Ir and NiAl, derived from measurements (three are those of functionals that match molecular beams, one of them RPBE), the mean absolute error was 0.41 eV (46% of the mean size) in rev-vdW-DF2, 0.50 (55%) in r²SCAN+rVV10, 0.35 (39%) in optB88-vdW and 0.16 (18%) in RPBE. On average rev-vdW-DF2 put the 7 from the gas 0.56 eV (77%) too low, the 5 splittings on the surface 0.29 eV (31%) too low and the 3 recombinations 0.28 eV (22%) too high. In rev-vdW-DF2, 29 differences between them of over 0.2 eV (0.87 on average) were 58% off, and 86% had the right sign. So rev-vdW-DF2 missed our pass mark (0.2 eV and 25%, with differences under 50% off and 85% right in sign). RPBE met it. Trends between faces are barely tested. No measured case had a halogen, a precursor or a large ligand, or was on Mo or a silicide.", "In all 26 whole reactions that were checked against tabulated enthalpies (of metal halides, carbonyls and RuO₄), all four methods put the way from the gaseous precursor to the film too far uphill, by a mean 1.6 to 1.9 eV a molecule (47% to 57% of the mean size). Their spread doesn't show this error, and how it's shared among the steps is unknown.", "A random 162 steps were searched again on PET-MAD alone, about three times as hard and from another seed. In rev-vdW-DF2 its top was over 0.1 eV lower (about 14% of a typical barrier) in 24, and that much higher in 11. Only 10 of the lower ones were converged saddles that lead to the products, and those were at most 0.5 eV lower.", "As a test of the program alone, VASP made r²SCAN+rVV10 single points on the same structures for 1099 steps of smaller fragments without spin. Its barriers differed from our DFT code's by a mean 0.004 eV (0.6% of their mean size), and by at most 0.03."], "outcome": "The top is a saddle that was converged on DFT's forces, with a negative curvature along its mode. DFT relaxations from its two sides gave the structures before and after it. Those could stop at 0.05 eV/Å, so either may be a shelf and no true minimum.", "top_above_the_reactants_eV": {"rev-vdW-DF2": 1.09, "r²SCAN+rVV10": 1.28, "optB88-vdW": 1.1, "RPBE": 0.79, "range": "0.49 eV, 46% of their mean size (0.19 eV without RPBE)"}, "reaction_energy_eV": {"rev-vdW-DF2": -0.07, "r²SCAN+rVV10": -0.08, "optB88-vdW": -0.02, "RPBE": -0.8, "range": "0.78 eV, 322% of their mean size (0.06 eV without RPBE)", "signs": "too near zero to tell"}, "rates": {"about": "By transition-state theory, at kT/h over the highest in free energy of the top and the two sides, with no tunnelling, diffusion or count of equivalent paths. Where two fragments meet, a constant is per site, and is to be multiplied by both coverages. The adsorbate's atoms vibrate harmonically on a rigid slab, with imaginary modes and those under 50 cm⁻¹ raised to that, which understates the entropy of what is loosely bound.", "°C": [200, 300, 400], "forward": {"rev-vdW-DF2_zero_point_change_to_the_top_eV": 0.0, "rev-vdW-DF2_prefactor_over_the_top_at_300_°C_per_s": "3.0e+14", "log10_rate_constant_per_s": {"rev-vdW-DF2": [2.8, 4.9, 6.4], "r²SCAN+rVV10": [0.7, 3.2, 4.9], "optB88-vdW": [2.7, 4.8, 6.3], "RPBE": [6.0, 7.5, 8.6], "range": [5.3, 4.3, 3.7], "range_without_RPBE": [2.1, 1.7, 1.5]}}, "backward": {"rev-vdW-DF2_zero_point_change_to_the_top_eV": -0.03, "rev-vdW-DF2_prefactor_over_the_top_at_300_°C_per_s": "9.7e+11", "log10_rate_constant_per_s": {"rev-vdW-DF2": [0.0, 2.1, 3.6], "r²SCAN+rVV10": [-2.2, 0.3, 2.0], "optB88-vdW": [0.4, 2.4, 3.9], "RPBE": [-4.6, -1.7, 0.4], "range": [5.0, 4.1, 3.5], "range_without_RPBE": [2.6, 2.1, 1.9]}}}, "in_rev-vdW-DF2": {"apart": {"Al(iPr-amd)(C2H5)*": "Al to 3 Al; C to 1 Al; N to 1 Al (×2)", "Al(C2H5)*": "Al to 4 Al", "iPr-amd*": "N to 1 Al (×2)"}, "along_the_path": {"before": {"eV_against_the_top_on_the_structures_mesh": -0.15, "parting_Al1–N25_Å": 1.99, "bonded": "Al to 2 Al; N to 1 Al"}, "top": {"eV_against_the_top_on_the_structures_mesh": 0.0, "parting_Al1–N25_Å": 2.73, "bonded": "Al to 2 Al; N to 1 Al (×2)"}, "after": {"eV_against_the_top_on_the_structures_mesh": -0.57, "parting_Al1–N25_Å": 4.48, "bonded": "Al to 4 Al; N to 1 Al (×2)"}}, "at_the_top": {"bonds_to_the_slab_Å": {"Al1–Al(s)": [2.57, 2.6], "N14–Al(s)": [1.98], "N25–Al(s)": [2.1]}, "own_bonds_Å": {"Al1–C2": 2.0, "C2–C5": 1.54, "C9–C13": 1.51, "C13–N14": 1.33, "N14–C15": 1.49, "C15–C17": 1.54, "C15–C21": 1.53, "C13–N25": 1.37, "N25–C26": 1.5, "C26–C28": 1.53, "C26–C32": 1.53}, "bader_charge_e": -1.27, "bader_charges_e": {"Al1": 0.54, "C2": -0.65, "C5": 0.03, "C9": 0.01, "C13": 0.94, "N14": -1.35, "C15": 0.32, "C17": 0.01, "C21": 0.01, "N25": -1.3, "C26": 0.32, "C28": 0.01, "C32": 0.01}, "work_function_eV": {"clean": 3.88, "with_it": 3.28}, "largest_move_of_a_slab_atom_Å": 0.4, "wavenumbers_cm-1": "57i 34 45 53 55 74 89 101 106 116 132 155 158 162 183 196 199 212 221 228 240 249 258 288 315 345 392 416 438 468 495 499 572 579 594 679 776 806 863 890 894 900 901 920 927 931 963 991 1002 1010 1085 1103 1112 1125 1151 1152 1159 1211 1258 1287 1301 1333 1338 1349 1351 1357 1361 1365 1370 1393 1405 1416 1419 1420 1425 1431 1439 1442 1443 1450 1455 1469 1488 2780 2892 2903 2916 2921 2932 2937 2943 2966 2969 2970 2979 2981 2992 2999 3006 3007 3012 3013 3013 3019 3163", "structure_Å": "Al1 0.00 0.00 2.26; C2 -0.07 -0.45 4.20; H3 -1.02 -0.10 4.65; H4 0.74 0.06 4.74; C5 0.07 -1.97 4.38; H6 -0.76 -2.52 3.89; H7 0.06 -2.27 5.44; H8 1.00 -2.35 3.95; C9 0.07 3.18 4.37; H10 -0.65 3.95 4.69; H11 -0.16 2.26 4.93; H12 1.06 3.50 4.67; C13 -0.03 2.93 2.88; N14 1.03 3.17 2.10; C15 2.36 3.56 2.66; H16 2.96 3.69 1.74; C17 2.44 4.93 3.34; H18 3.45 5.34 3.20; H19 2.26 4.91 4.43; H20 1.73 5.64 2.89; C21 3.06 2.44 3.43; H22 4.12 2.71 3.59; H23 2.61 2.24 4.42; H24 3.03 1.50 2.85; N25 -1.19 2.45 2.35; C26 -2.35 2.46 3.31; H27 -1.96 2.24 4.31; C28 -3.39 1.37 3.07; H29 -4.08 1.62 2.24; H30 -2.93 0.39 2.84; H31 -4.01 1.27 3.97; C32 -3.03 3.83 3.35; H33 -3.52 4.05 2.38; H34 -2.33 4.65 3.56; H35 -3.82 3.85 4.12; Al(s) 1.64 0.15 0.25; Al(s) -1.31 -0.36 0.08; Al(s) 1.03 3.03 0.13; Al(s) -1.59 2.38 0.29"}}, "notes": ["Whatever has over nine atoms other than H is in a wider cell than the rest. Each energy is taken against its own cell's clean slab."], "run_times": ["a search for a fragment's poses with the learned potential PET-MAD (179 atoms): 2,195 s on 16 vCPUs (AMD EPYC).", "a search for a step's saddles with the learned potential PET-MAD (179 atoms): 3,165 s on 16 vCPUs (Intel Xeon).", "rev-vdW-DF2 search for a saddle and its ends in our DFT code, with the learned potential PET-MAD choosing the steps, 2 runs (179 atoms): 829 to 2,092 s each on 16 vCPUs (AMD EPYC).", "rev-vdW-DF2 relaxation of a slab in our DFT code (144 atoms): 128 s on 16 vCPUs (Intel Xeon).", "rev-vdW-DF2 single point on a slab in our DFT code, with a search for lower electronic states, 2 runs (144 atoms): 99 to 707 s each on 16 vCPUs (AMD EPYC, Intel Xeon).", "r²SCAN+rVV10 single point on a slab in our DFT code, with a search for lower electronic states, 2 runs (144 to 179 atoms): 380 to 552 s each on 16 vCPUs (Intel Xeon).", "optB88-vdW single point on a slab in our DFT code, with a search for lower electronic states, 2 runs (144 to 179 atoms): 102 to 154 s each on 16 vCPUs (AMD EPYC).", "RPBE single point on a slab in our DFT code, with a search for lower electronic states, 2 runs (144 to 179 atoms): 76 to 150 s each on 16 vCPUs (AMD EPYC, Intel Xeon).", "searches for saddles and their ends with a learned potential, and not DFT (179 atoms): 33 s on one shared H100.", "a run of our DFT code that needed more memory (179 atoms): 542 s on 16 vCPUs (Intel Xeon).", "rev-vdW-DF2 single point on a slab in our DFT code, with a search for lower electronic states (179 atoms): 315 s on 32 vCPUs (AMD EPYC).", "rev-vdW-DF2 force constants of an adsorbate by finite differences in our DFT code, 6 runs (179 atoms): 1,367 to 2,194 s each on 16 vCPUs (AMD EPYC, Intel Xeon)."]}